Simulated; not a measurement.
{"defect": "a dangling bond on Si, backed by three N", "passivant": "Cl", "place": "1.0 Å into the amorphous Si₃N₄ from interface 2, the N face, (000-1), of Al₀.₂₅Ga₀.₇₅N under Si₃N₄", "stack": "Si₃N₄ on the polar faces of Al₀.₂₅Ga₀.₇₅N", "series": ["one dangling bond's passivants (at H168, a dangling bond on Si, backed by three N) in a stack of Si₃N₄ on the polar faces of Al₀.₂₅Ga₀.₇₅N, by the passivant", "Cl on the dangling bonds in a stack of Si₃N₄ on the polar faces of Al₀.₂₅Ga₀.₇₅N", "Cl, at the dangling bond that H168 leaves in a stack of Si₃N₄ on the polar faces of Al₀.₂₅Ga₀.₇₅N, and in stacks of the same bonding, by the channel's share of Al"], "model": "The clean cell has 292 atoms and is 11.5 × 11.5 Å in the plane. It repeats 12 Å of Al₀.₂₅Ga₀.₇₅N and 11 Å of amorphous Si₃N₄, with no vacuum. In the plane the Al₀.₂₅Ga₀.₇₅N has r²SCAN's lattice constant of GaN (a = 3.184 Å). About a quarter of each plane's cations are Al, at random, but its band edges are an ordered alloy's. The film is one small network of about 3.0 g/cm³, which stands in for the glass. 10% of its atoms are H, which its band edges and permittivity leave out. Interface 1 has ten Ga–N and three Al–N bonds to the film. Interface 2 has seven N–Si bonds to the film, with three threefold N atoms left unbonded to it. Both faces' bonding was chosen by counting electrons, to fill every bond and to offset the crystal's polarisation. In r²SCAN the highest filled level, which lies mostly on N in the film, is 0.5 eV over the channel's valence edge. The cell has one twofold N atom, five fourfold N atoms and one fivefold Si atom. The cell has the bonds of a model of Si₃N₄ on the polar faces of GaN. That is one of 48 networks that were annealed by switching bonds under a model of springs, with 21 H atoms on chosen sorts of site. The learned potential PET-MAD relaxed the lowest, and r²SCAN chose among eight for a low energy, a clean gap, a small field in the channel and a usual density. The cell was aged until 47 anneals and pushes with PET-MAD proposed nothing that r²SCAN put 0.01 eV lower. r²SCAN then relaxed its atoms and its period. A real interface has many local structures, and this is only one.", "method": "Plane-wave PAW DFT in our DFT code, with waves that fade out about a cutoff of 510 eV and end at 561, the one k-point (¼, ¼, ¼) and 0.01 eV of Gaussian smearing. The meta-GGA r²SCAN and the screened hybrid HSE06 each relaxed all the atoms, at a fixed lattice. The learned potential PET-MAD, which knows no charge, relaxed 12 starts of the bare defect and 40 with the passivant, and proposed their forms. Rough neutral single points, and then the relaxed states' orbitals, suggested which charges could be stable with the Fermi level between about 0.0 and 5.0 eV on HSE06's scale below. No charge past ±4 was tried, nor past ±2 in a cell that differs from the clean one only by an O atom or an added H. r²SCAN relaxed the likeliest forms, and any that were built by rule, with the charge +1, 0 or −1 when bare and +2, +1 or 0 with the passivant. In each charge that the passivated one held, it also relaxed any new form among the lowest two that another learned potential found from those forms and 32 or more distortions. For the passivated defect that search had two rounds, whose starts and forms are counted together, repeats included. The second had more and other distortions, and handed up to twice as many forms to r²SCAN. HSE06 relaxed the lowest of them, and further starts. Each charge's lowest state was then solved again with a free spin and a search for lower electronic states. A charge counts only if it stays at the defect, and its periodic images are removed by this study's own solution of Komsa and Pasquarello's model for layered dielectrics. The single points are only of the charges that HSE06 holds. So small a cell can't show a shallow level. A layer's band edges are calculated apart, in the same functional on a k-mesh, and lined up by the potential at its inner atoms. They are the bulk material's, and lack a thin layer's confinement, though a monolayer's are those of the lone sheet. A crystal's have r²SCAN's shift from spin–orbit coupling, which nothing else has, and a glass's lie in the tails of its bands. No energy has vibrations or temperature.", "known_errors": "Against 10 measured activation energies of H₂'s reaction with dangling bonds and of the H's loss, with zero-point terms, HSE06 was 0.35 eV off on average (16% of their size). That missed our marks, but beat predicting no change between like cases. The others' mean misses were: HISS 0.36 eV (17%), r²SCAN 0.39 eV (18%). At the Si and Ge of a channel, its barriers counted from H₂ in the gas were on average 0.33 eV too low (21%), and its energies to free an H atom 0.48 eV too high (18%). Some of the measured barriers count from H₂ dissolved in the oxide, which could move that first error by 0.1 eV (6%) either way. Those are all in Si, SiGe, SiC or SiO₂, and no other material's, passivant's or step's energy was checked. r²SCAN's anharmonic X–H stretches were on average 2.6% from 12 measured ones, some of them on free surfaces. That failed our check, as it did no better between like cases than predicting no change. Against 10 measured levels of dangling bonds at Si and SiC under SiO₂, HSE06 was 0.58 eV off on average (28% of the gap). That failed our check, as it did no better between like cases than predicting no change. On Si its +1/0 levels were on average 0.31 eV too low (28%), and its 0/−1 levels 0.13 eV too high (12%). On SiC those of a C adatom over a second-layer C, which may not be the measured centre, were 2.01 eV too high (62%). On the hollow site, which was tried afterwards, its +1/0 level was 0.43 eV too low (13%), and its 0/−1 level 0.92 eV too high (28%). Against 46 measured levels of main-group defects in bulk crystals, placed in the middle of such stacks' channels, HSE06 gave a value for 43, and was 0.13 eV off on average (7% of the gap). That missed our marks, but beat predicting no change between like cases. Against 24 measured levels of transition metals placed likewise, HSE06 was 0.18 eV off on average (13% of the gap). That passed our check. Against 9 measured levels in insulators, which are less surely assigned, HSE06 gave a value for 7, and was 0.54 eV off on average (8% of the insulator's calculated gap), mostly too low. That missed our marks, but beat predicting no change between like cases. Against 36 measured valence offsets at insulators, HSE06 was 0.73 eV off on average (36% of their size), mostly too low. That missed our marks, but beat predicting no change between like cases. HSE06's isotropic hyperfine couplings were a median of 22% from 9 measured ones. That missed our marks, but beat predicting no change between like cases. This stack's HSE06 barrier for holes from Al₀.₂₅Ga₀.₇₅N into amorphous Si₃N₄, at its (0001) face, is 0.83 eV (19% of the latter layer's calculated gap) under one laboratory's measurement. This stack's HSE06 barrier for electrons from Al₀.₂₅Ga₀.₇₅N into amorphous Si₃N₄, at its (0001) face, is 0.70 eV (94%) over one laboratory's measurement. At the nitride's K centre (a dangling bond on Si with three N behind it), HSE06 had the neutral's spin on that Si, as measured, at 6 of 6 sites, and the measured negative U at 2 of 6 sites (with no value at 1). The mean of its two levels was 1.22 eV too low (27% of the gap). This is no independent check. A 4×4 k-mesh moved r²SCAN's formation energies of seven defects by up to 0.03 eV (about 1%) in a stack on Si that is 12 Å wide, and a Si vacancy's by 0.18 eV (about 5%) in one of 11 Å. The search for forms had one round unless the method says two, and it can miss a lower one, above all in a glass. After one round, a harder search put some charge over 0.1 eV lower in r²SCAN in 18 of 70 random defects, by 0.55 eV on average (19% of those formation energies) and up to 1.3. After two, a third round did so in 8 of 50 others, by 0.47 eV on average (23% of those formation energies) and up to 1.0. A state with fewer than two unpaired electrons had our DFT code's light search for lower electronic states, and its standard one lowered none of 180 such states. In 139 defects, VASP's r²SCAN levels on the same structures differed by 0.02 eV on average (0.8% of the first layer's HSE06 gap). In 73 cases drawn at random, a wider search from another seed found a passivated form over 0.1 eV lower in r²SCAN for 21, by up to 3.44 eV (74% of its binding energy). In 69 cases, VASP's r²SCAN binding energy on the same structures differed by 0.03 eV on average (0.5%).", "notes": ["The stack was built round an H atom at this site, so a larger passivant may have less room than one that was there as the insulator grew.", "In each charge the search preferred forms in which the passivant stays as a cap on that atom. One with other bonds can be lower.", "In HSE06 the valence band of amorphous Si₃N₄ reaches into the gap of Al₀.₂₅Ga₀.₇₅N, to 0.53 eV, so a level or a Fermi level under that lies in that band.", "With the passivant: Other charges were tried only in r²SCAN, which gave none that HSE06 took up. This cell can't show a shallow level."], "conventions": "Edges, levels and orbitals count from each functional's own valence edge of Al₀.₂₅Ga₀.₇₅N, where that layer comes nearest to the bare defect. A built-in field makes that edge vary with depth, which moves any energy that changes the charge. A binding energy is what it takes to remove the passivant, and a reaction energy is negative where passivation gives energy off. An energy at an edge or at mid-gap has the Fermi level there in Al₀.₂₅Ga₀.₇₅N, and each defect in its lowest held charge. Atoms keep their numbers in the clean stack, added ones follow those, and z runs across the layers. Each near atom is at its periodic image nearest the defect, so a bond may cross the cell's edge. An IAO charge is an atom's charge in our DFT code's intrinsic atomic orbitals.", "band_edges_eV": {"HSE06": {"Al₀.₂₅Ga₀.₇₅N": {"valence": 0.0, "conduction": 3.72}, "amorphous Si₃N₄": {"valence": 0.53, "conduction": 4.98}}, "HISS": {"Al₀.₂₅Ga₀.₇₅N": {"valence": 0.0, "conduction": 4.6}, "amorphous Si₃N₄": {"valence": 0.49, "conduction": 5.76}}, "TASK": {"Al₀.₂₅Ga₀.₇₅N": {"valence": 0.0, "conduction": 3.68}, "amorphous Si₃N₄": {"valence": 0.62, "conduction": 5.13}}, "r²SCAN": {"Al₀.₂₅Ga₀.₇₅N": {"valence": 0.0, "conduction": 2.9}, "amorphous Si₃N₄": {"valence": 0.61, "conduction": 4.17}}, "G₀W₀ from HSE06, in the bulk crystal, on HSE06's scale, with no like correction to the defect's levels": {"known_error": "G₀W₀'s edges aren't shown to be better than the hybrids'. It has no vertex terms or vibrations, its gap of Si is 1.41 eV, or 26% over the 1.12 measured at room temperature, and a start from r²SCAN made seven crystals' gaps 6 to 15% narrower.", "Al₀.₂₅Ga₀.₇₅N": {"valence": -0.83, "conduction": 3.66}}}, "binding_energy_eV": {"against a free Cl atom": {"with both in charge 0": {"HSE06": 3.73, "HISS": 3.89, "r²SCAN": 3.84}, "at the valence edge": {"HSE06": 0.5, "HISS": 0.32, "r²SCAN": 1.3}, "at mid-gap": {"HSE06": 2.36, "HISS": 2.62, "r²SCAN": 2.75}, "at the conduction edge": {"HSE06": 3.45, "HISS": 3.32, "r²SCAN": 3.84}}}, "reaction_energy_at_mid-gap_eV": {"exchanging atoms with Cl₂ molecules": {"HSE06": -1.05, "HISS": -1.41, "r²SCAN": -1.45}, "from HCl, giving off 1/2 H₂": {"HSE06": -0.07, "HISS": -0.39, "r²SCAN": -0.49}}, "effect on the gap of Al₀.₂₅Ga₀.₇₅N": {"bare, it has a deep level in the gap; with the passivant, it is neutral across the gap": ["HSE06", "HISS", "r²SCAN"]}, "lowest_held_charges_as_the_Fermi_level_rises_through_that_gap": {"bare": {"HSE06": ["+1", "0", "−1"], "HISS": ["+1", "0", "−1"], "TASK": ["+1", "0", "−1"], "r²SCAN": ["+1", "0"]}, "passivated": {"HSE06": ["0"], "HISS": ["0"], "r²SCAN": ["0"]}}, "charge_transition_levels_eV": {"bare": {"+1/0": {"HSE06": 3.23, "HISS": 3.58, "TASK": 2.84, "r²SCAN": 2.54}, "0/−1": {"HSE06": 3.44, "HISS": 4.03, "TASK": 3.32, "r²SCAN": 2.93}}, "passivated": "No deep level was found."}, "agreement_of_the_functionals": {"spread_of_the_binding_energy_at_mid-gap": "0.39 eV, or 17% of HSE06's binding energy", "all_give_the_reaction_with_the_elements_one_sign": true, "all_give_one_effect_on_the_gap": true}, "bare_at_mid-gap_in_HSE06": [{"charge": "+1", "net_spin_moment_mu_B": 0, "atoms": [{"atom": "Si167", "bonds_angstrom": {"N259": 1.722, "N248": 1.753, "N8": 1.784, "N7": 1.938}, "bond_angles_degrees": [94.6, 105.6, 111.0, 113.3, 114.6, 116.6], "iao_charge": 1.46, "iao_charge_in_the_clean_stack": 1.28}], "new_bonds_angstrom": {"N7–Si167": 1.94}, "largest_move_of_a_host_atom_angstrom": {"within 5 Å": 1.27, "beyond": 0.14}, "included_correction_for_periodic_images_eV": 0.1}], "passivated_in_HSE06": [{"charge": "0", "net_spin_moment_mu_B": 0, "atoms": [{"atom": "Cl293", "bonds_angstrom": {"Si167": 2.056}, "iao_charge": -0.23}, {"atom": "Si167", "bonds_angstrom": {"N259": 1.724, "N8": 1.736, "N248": 1.778, "Cl293": 2.056}, "bond_angles_degrees": [99.3, 105.9, 105.9, 111.9, 113.5, 118.4], "iao_charge": 1.4, "iao_charge_in_the_clean_stack": 1.28}], "new_bonds_angstrom": {"Si167–Cl293": 2.06}, "largest_move_of_a_host_atom_angstrom": {"within 5 Å": 0.17, "beyond": 0.05}, "included_correction_for_periodic_images_eV": 0.0, "near_atoms_angstrom": {"Si167": [0.26, -0.96, 0.26], "Cl293": [-0.26, 0.96, -0.26], "N8": [0.27, -0.79, 1.99], "N259": [-1.0, -1.97, -0.33], "N248": [1.81, -1.28, -0.56], "N273": [-0.11, -0.7, -2.64], "H163": [-0.57, 2.37, 1.24], "Al23": [-1.07, 0.5, 2.66], "Si195": [-0.64, -2.21, -2.01], "H174": [2.39, 1.76, 1.12], "Si189": [1.56, -1.52, -2.32], "N11": [-0.6, 2.31, 2.25], "Si227": [-1.26, 0.71, -2.96], "Ga26": [2.01, -0.21, 2.65], "N252": [1.95, 1.31, -2.51], "N271": [-0.65, 2.41, -2.6], "Si219": [3.43, -1.17, 0.09], "Ga20": [-0.15, -2.62, 2.63], "Si188": [-2.11, -3.18, 0.3]}}], "higher_forms_with_the_passivant": {"charge 0": {"r²SCAN": [{"eV_higher": 0.52, "net_spin_moment_mu_B": 0, "new_bonds_angstrom": {"Si167–Cl293": 2.07, "Si190–N244": 2.05, "Si195–N288": 1.85}, "broken_bonds_angstrom": {"Si190–N288": 3.74, "Si195–N235": 3.5}}, {"eV_higher": 0.94, "net_spin_moment_mu_B": 0, "new_bonds_angstrom": {"H163–N263": 1.04, "Si167–Cl293": 2.05}, "broken_bonds_angstrom": {"N11–H163": 2.48}}]}}, "charges_tried_and_not_held_with_the_passivant": {"r²SCAN": {"+2": "a hole lay in the stack's own filled states, wholly or in part", "+1": "a hole lay in the stack's own filled states, wholly or in part"}}, "run_times": ["r²SCAN relaxation in our DFT code, 13 runs (291 to 292 atoms): 58 to 1,708 s each on 16 vCPUs (AMD EPYC, Intel Xeon).", "search of the defect's forms with the learned potential PET-MAD, 3 runs (291 to 292 atoms): 282 to 383 s each on 16 vCPUs (AMD EPYC, Intel Xeon).", "r²SCAN single point with a search for lower states in our DFT code, 5 runs (291 to 292 atoms): 137 to 439 s each on 16 vCPUs (AMD EPYC, Intel Xeon, Intel Xeon Platinum 8259CL).", "r²SCAN rough single points on the proposed forms in our DFT code, 2 runs (291 to 292 atoms): 59 to 137 s each on 16 vCPUs (AMD EPYC, Intel Xeon).", "HSE06 relaxation in our DFT code, 2 runs (292 atoms): 342 to 657 s each on 16 vCPUs (AMD EPYC, AMD EPYC 9755).", "HSE06 single point with a search for lower states in our DFT code, 4 runs (291 to 292 atoms): 37 to 44 s each on one H200.", "HSE06 relaxation in our DFT code, 3 runs (291 atoms): 22 to 30 s each on one H200.", "HISS single point with a search for lower states in our DFT code, 4 runs (291 to 292 atoms): 51 to 62 s each on one H200.", "TASK single point with a search for lower states in our DFT code, 4 runs (291 to 292 atoms): 134 to 349 s each on 16 vCPUs (AMD EPYC, Intel Xeon).", "relaxations with a learned potential, and not DFT, 2 runs (292 atoms): 6 to 9 s each on one shared H100.", "HSE06 single point with a search for lower states in our DFT code (292 atoms): 841 s on 32 vCPUs (Intel Xeon).", "HISS single point with a search for lower states in our DFT code (292 atoms): 1,156 s on 32 vCPUs (Intel Xeon)."]}